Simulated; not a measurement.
{"film": "amorphous In–Ga–Zn oxide (In:Ga:Zn = 4:2:3)", "defect": "one H in an oxygen vacancy", "method": "Plane-wave PAW DFT in VASP 6.6.1, with the potentials In_d, Ga_d_GW, Zn, O and H, at 450 eV, in a periodic amorphous cell of about 72 metal atoms, made self-consistent at the one k-point (¼, ¼, ¼). Each run begins with a rough one in PBEsol, which in a charged cell gives a BRMIX warning, as it starts from neutral atoms. Every run is a single point at a structure that r²SCAN relaxed in our DFT code, in a cell that a learned potential had quenched. A defect's structure is a minimum from a search about one site. It needn't be the lowest there, nor its charge the stable one. The cell has one defect for about 100 O, and a uniform background cancels any charge. Its O are matched to the perfect film's by the least movement, which also names any vacant site, and a distance from the defect is from the nearest of that site and its H. r²SCAN and LAK are meta-GGAs, and HSE06 is a screened hybrid. A hyperfine coupling, as ESR or ENDOR sees it, is between the cell's one unpaired electron and a nucleus, with the atoms at rest, scalar relativity and no spin–orbit coupling. It has an isotropic (Fermi contact) part and a dipolar one, and its principal values include both. The core's polarisation is included for O, and left out for the metals. The nuclear g-factors are 5.586 for ¹H, −0.758 for ¹⁷O, 1.231 for ¹¹⁵In, 1.344 for ⁶⁹Ga and 0.350 for ⁶⁷Zn, from PySCF's table. An atom's spin is that within its own sphere, so the atoms' spins add up to less than one, and H's small sphere holds only about 37% of a neutral H atom's. The spread is the share of the atoms over which the spin lies, by the participation ratio of their spins' sizes. The pattern's standard deviation is that in field of all the ESR lines together, resolved splittings included, from the couplings of all the cell's In, Ga and H, taken as those isotopes, over all directions, at a g of 2 and in a much greater field. It isn't one line's width, and where one nucleus gives most of it, ESR may see separate lines. In, Ga and Zn count as bonded to O within 2.65, 2.35 and 2.5 Å, and to H within 2.45, 2.2 and 2.25, and H to O within 1.3.", "film's_making": "The film is modelled by 6 cubic, periodic and stoichiometric cells of 168 atoms, with no surface and no hydrogen of their own. A learned potential cooled each from a melt, at 10 K/ps from 1,900 to 700 K, at no pressure. 2 more of this film's cells were dropped for beginning to crystallise. r²SCAN relaxed the cells to zero pressure, though a cube keeps a shear stress of about 1 GPa, and aged them: it put a vacancy (neutral, and +2) or a proton at each O, or a hydride beside each metal atom, relaxed, undid that and relaxed again, and kept any form that was over 0.04 eV lower with no O–O or metal–metal bond. A wider search can still find lower ones. A sputtered or ALD film isn't made so, and its structure may differ.", "known_errors": "Such a form is almost never the stable one, and many sites have none. Of about 2,100, 99% lay over the mean of the two neighbouring charges in HSE06, and a neutral H atom by 1.7 to 3.2 eV. In eight small radicals in r²SCAN, each element's largest principal values were on average within 3% of those of PySCF with all electrons. In another, whose spin lies in a p orbital of O, r²SCAN's isotropic part there was 50% too large, and HSE06's 4%. At a Zn with spin in its d shell, the core's term that is left out can exceed the isotropic coupling. In six defects' cells in r²SCAN, four k-points moved the largest isotropic coupling by at most 3%, though in three the gap closed, so a larger cell, which wasn't tried, might not hold the electron so. LAK's and HSE06's values are at r²SCAN's structure, and would differ at their own. No second code has repeated a film.", "lab_check": "Against the largest principal values at ten nuclei, of interstitial Zn in ZnSe, H in CaF₂, muonium in MgO and the radicals ZnH, GaO and InO, HSE06's median miss was 5%, with eight within 30%, which passes our bars of 15% and three quarters. r²SCAN's was 5%, and LAK's 6%. But the only Ga and In among them, in GaO and InO, were 46 and 68% too small in HSE06, 30 and 44% in r²SCAN, and 10 and 12% in LAK. We found no measured coupling of a vacancy, or in a film.", "series": "Hyperfine couplings: single H atoms in oxygen vacancies in amorphous In–Ga–Zn oxide (In:Ga:Zn = 4:2:3)", "cell": {"name": "cell 1, site 120", "atoms_with_no_defect": "In32 Ga16 Zn24 O96", "side_Å": 12.83, "film's_density_g/cm³": 6.04}, "charge": "0", "hydrogen_is": "H on metal", "metals_about_the_vacant_site_in_the_perfect_film": "In2Zn", "electrons": "one more than O²⁻, OH⁻, H⁻ and H₂ need", "spin's_spread": {"r²SCAN": 0.05, "LAK": 0.048, "HSE06": 0.043}, "atom_with_the_most_spin_in_its_sphere": {"r²SCAN": "In 26", "LAK": "In 26", "HSE06": "In 26"}, "nuclei,_which_are_any_H_and_the_atoms_with_the_most_spin_or_contact_density": [{"nucleus": "¹H of atom 167", "neighbours_(and_how_many_O_each_metal_has)": "Ga at 1.69 Å (4 O), In at 1.91 Å (3 O); nearest O at 2.60 and 2.64 Å", "spin_in_s,_p_and_d": {"r²SCAN": "0.039 0.002 0.000", "LAK": "0.035 0.002 0.000", "HSE06": "0.037 0.002 0.000"}, "isotropic_coupling_MHz": {"r²SCAN": 153, "LAK": 136, "HSE06": 142}, "principal_values_MHz": {"r²SCAN": [147, 149, 162], "LAK": [130, 132, 145], "HSE06": [136, 138, 152]}}, {"nucleus": "¹¹⁵In of atom 26", "neighbours": "O at 2.07, 2.12 and 2.20 Å; H at 1.91 Å; nearest metal Zn at 2.66 Å", "from_the_defect_Å": 1.9, "in_the_perfect_film": "O at 2.05, 2.07, 2.11, 2.14 and 2.25 Å; nearest metal Zn at 3.17 Å", "moved_from_there_Å": 0.34, "spin_in_s,_p_and_d": {"r²SCAN": "0.088 0.084 0.010", "LAK": "0.096 0.096 0.006", "HSE06": "0.108 0.089 0.011"}, "isotropic_coupling_MHz": {"r²SCAN": 2735, "LAK": 2841, "HSE06": 3005}, "principal_values_MHz": {"r²SCAN": [2638, 2647, 2919], "LAK": [2733, 2747, 3043], "HSE06": [2897, 2910, 3209]}}, {"nucleus": "⁶⁷Zn of atom 70", "neighbours": "O at 1.88, 1.93 and 2.01 Å; nearest metal In at 2.66 Å", "from_the_defect_Å": 1.86, "in_the_perfect_film": "O at 1.93, 1.94, 1.95 and 2.05 Å; nearest metal Zn at 2.88 Å", "moved_from_there_Å": 0.29, "spin_in_s,_p_and_d": {"r²SCAN": "0.040 0.060 0.017", "LAK": "0.043 0.065 0.014", "HSE06": "0.044 0.061 0.014"}, "isotropic_coupling_MHz": {"r²SCAN": 176, "LAK": 182, "HSE06": 185}, "principal_values_MHz": {"r²SCAN": [163, 166, 201], "LAK": [167, 170, 208], "HSE06": [172, 174, 210]}}, {"nucleus": "¹⁷O of atom 153", "neighbours_(and_how_many_O_each_metal_has)": "Zn at 1.89 Å (4 O), In at 2.20 Å (3 O), In at 2.21 Å (6 O), In at 2.25 Å (6 O)", "from_the_defect_Å": 3.64, "in_the_perfect_film": "Zn at 1.91 Å (4 O), In at 2.22 Å (6 O), In at 2.25 Å (5 O), In at 2.25 Å (6 O)", "moved_from_there_Å": 0.16, "spin_in_s,_p_and_d": {"r²SCAN": "0.006 0.079 0.000", "LAK": "0.006 0.080 0.000", "HSE06": "0.006 0.077 0.000"}, "isotropic_coupling_MHz": {"r²SCAN": -50.2, "LAK": -53.5, "HSE06": -50.2}, "principal_values_MHz": {"r²SCAN": [-34.9, -35.0, -80.6], "LAK": [-39.1, -39.3, -82.1], "HSE06": [-35.1, -35.2, -80.5]}}, {"nucleus": "¹⁷O of atom 140", "neighbours_(and_how_many_O_each_metal_has)": "Zn at 1.88 Å (3 O), Zn at 1.97 Å (4 O), In at 2.00 Å (4 O)", "from_the_defect_Å": 2.32, "in_the_perfect_film": "Zn at 1.95 Å (4 O), Zn at 2.01 Å (4 O), In at 2.03 Å (4 O), In at 2.51 Å (6 O)", "moved_from_there_Å": 0.6, "spin_in_s,_p_and_d": {"r²SCAN": "0.002 0.052 0.000", "LAK": "0.002 0.053 0.000", "HSE06": "0.002 0.046 0.000"}, "isotropic_coupling_MHz": {"r²SCAN": -14.8, "HSE06": -13.0}, "principal_values_MHz": {"r²SCAN": [-4.4, -4.8, -35.1], "LAK": [-7.3, -7.7, -37.0], "HSE06": [-3.5, -4.1, -31.4]}}, {"nucleus": "⁶⁹Ga of atom 44", "neighbours": "O at 1.85, 1.94, 1.98 and 2.09 Å; H at 1.69 Å; nearest metal Zn at 2.82 Å", "from_the_defect_Å": 1.69, "in_the_perfect_film": "O at 1.80, 1.81, 1.84 and 1.92 Å; nearest metal In at 2.92 Å", "moved_from_there_Å": 0.37, "spin_in_s,_p_and_d": {"r²SCAN": "0.014 0.020 0.007", "LAK": "0.013 0.020 0.006", "HSE06": "0.014 0.021 0.007"}, "isotropic_coupling_MHz": {"r²SCAN": 254, "LAK": 235, "HSE06": 255}, "principal_values_MHz": {"r²SCAN": [239, 240, 284], "LAK": [220, 220, 264], "HSE06": [239, 240, 285]}}, {"nucleus": "¹¹⁵In of atom 7", "neighbours": "O at 2.00, 2.05, 2.07 and 2.08 Å; nearest metal Ga at 3.17 Å", "from_the_defect_Å": 2.9, "in_the_perfect_film": "O at 2.03, 2.08, 2.08 and 2.11 Å; nearest metal Zn at 3.13 Å", "moved_from_there_Å": 0.32, "spin_in_s,_p_and_d": {"r²SCAN": "-0.001 -0.001 0.000", "LAK": "-0.001 -0.002 0.000", "HSE06": "-0.001 -0.001 0.000"}, "isotropic_coupling_MHz": {"r²SCAN": -29.3, "LAK": -33.8, "HSE06": -26.3}, "principal_values_MHz": {"r²SCAN": [-28.6, -28.8, -30.7], "LAK": [-32.8, -33.1, -35.7], "HSE06": [-25.6, -25.7, -27.7]}}], "ESR_pattern's_standard_deviation_mT": {"whole": {"r²SCAN": 281.2, "LAK": 292.1, "HSE06": 308.9}, "without_the_nucleus_that_adds_most": {"r²SCAN": 11.8, "LAK": 11.1, "HSE06": 11.5}}, "run_times": ["r²SCAN single point with spin, and hyperfine couplings, in VASP (168 atoms): 1,936 s on 16 vCPUs (Intel Xeon).", "LAK single point with spin, and hyperfine couplings, in VASP (168 atoms): 2,117 s on 16 vCPUs (AMD EPYC).", "HSE06 single point with spin, and hyperfine couplings, in VASP (168 atoms): 3,291 s on 32 vCPUs (Intel Xeon)."]}